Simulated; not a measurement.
{"formula": "BaSnF4", "space_group": "P4/nmm", "property": "point defect", "of": {"defect": "Ho on Sn's site"}, "method": {"name": "r²SCAN+rVV10 supercell at one k-point, searched from several starting structures in PBEsol, corrected for its size, and set against HSE06's band edges, with the 4f electrons of Ho held in the core, as many as Ho³⁺ has", "program": "VASP 6.6.1, with our DFT code for the band edges and the permittivity, and pydefect 0.10.1 for the correction", "known_error": "This sort of defect wasn't checked systematically, but donors' levels deeper than 0.1 eV were 0.4 eV from measured ones on average, and anion vacancies' 0.6 eV; any level at which the 4f shell of Ho gains or loses an electron is missing, and so is any charge that needs one; formation energies were 0.5 eV off for Schottky and Frenkel pairs, nearly all in halides, and a like calculation of neutral oxygen vacancies was 0.8 eV off."}, "notes": ["Charges from +1 to −1 were calculated, in a supercell of 60 atoms whose images lie 9.6 Å apart. There, at one mean-value k-point, away from Γ, VASP relaxed eight defect structures with PBEsol, and then, with r²SCAN+rVV10, the best at each charge that the defect held. A relaxation stops, often at its first step in the second functional, once it is predicted to gain under 4 meV more in the first or 8 meV in the second, and that gain is counted. One that runs out of steps may have up to 50 meV left. The size correction (after Kumagai and Oba) uses a static permittivity of 8 to 34 by axis.", "Only the nearest neighbours are listed, so longer bonds may be left out.", "The remaining notes are on the crystal's structure and ground state.", "The gap of a halide in r²SCAN+rVV10 is typically 25 to 35% too narrow, by our tests."], "caution": "Some of these results are doubtful; see the notes after them.", "values": {"stable_charges": null, "transition_levels": null, "formation_energy_with_fermi_level_at_valence_band_top_eV": null, "formation_energy_with_fermi_level_in_mid_gap_eV": null}, "structure": {"origin_choice": 2, "cell": {"a": 4.307, "c": 10.822}, "sites": [["Ba", "2c", 0.25, 0.25, 0.1367], ["Sn", "2c", 0.25, 0.25, 0.6199], ["F", "2a", 0.75, 0.25, 0], ["F", "2c", 0.25, 0.25, 0.8116], ["F", "4f", 0.75, 0.25, 0.3186]], "relaxed_in": "r²SCAN+rVV10", "starting_structure": "a calculated one from the Materials Project"}, "ground_state": {"method": "r²SCAN+rVV10", "program": "our DFT code", "energy_above_hull_meV_per_atom": 0, "magnetic_order": "none"}, "notes_on_the_results": {"notes": ["The band edges are HSE06's, by our DFT code, 4.4 eV apart. Aligned by the mean electrostatic potential, HSE06's valence-band top lies 0.43 eV below r²SCAN+rVV10's, and its conduction-band bottom 0.19 eV above r²SCAN+rVV10's, whose gap is 3.78 eV with the supercell's settings. These values leave out spin–orbit coupling, which narrows the ground state's gap by 0.02 eV. Unless it is said below, a deep level stays put while those edges move, so its depth changes by that edge's shift.", "The defect's levels aren't settled, since at a charge of +1 and −1 the whole cell rearranged. Started from the same rearrangement, the perfect supercell gains nothing that matters in PBEsol, so the rearrangement is the defect's own, and reaches too far for this cell.", "The study goes on without counting those runs of the defect, so none of the numbers below is settled. That leaves no calculated state at a charge of +1, though one there may be stable. It may lie far lower, so any formation energy below may be far too high, and any charge beyond those that were calculated is a guess. As the Fermi level rises through the gap, the defect's charge goes from 0 to −1. (0/−1) lies 3.95 eV above the valence-band top and 0.45 eV below the conduction-band bottom.", "At a charge of 0, with one unpaired electron and 43% of the atoms' spin on one Ho, it has 5 F at 2.15 Å, where Sn had 5 F at 2.07 to 2.25 Å. At a charge of −1, it has 5 F at 2.16 to 2.19 Å, where Sn had 5 F at 2.07 to 2.25 Å.", "Formation energy, not settled: 3.72 eV with the Fermi level in mid-gap (3.72 eV at the valence-band top and 3.27 eV at the conduction-band bottom), under the conditions of growth that favour the defect most, with chemical potentials, counted from the elements at 0 K, of −7.29 eV for Ho and 0.00 eV for Sn, in equilibrium with elemental Sn, solid BaF₂ from the Materials Project and solid Ba₄Ho₃F₁₇ (structure by analogy).", "At a charge of −1 the defect can capture a hole from the valence-band top, which frees 3.95 eV. Its luminescence isn't settled, since its levels aren't, so these numbers are only for information. The atoms then move, by 2.2 amu^½ Å in mass-weighted distance, and give 0.73 eV to phonons, so the emission peaks at 3.22 eV. Of that relaxation, 0.43 eV is the correction for the cell's size, mostly for the ions' polarisation beyond it. The motion and its forces are only those within the cell. By the forces that set off that motion, the phonons' mean energy is 40 meV, and so the Huang–Rhys factor is 18. That makes the band 0.40 eV wide at half its height in the cold, and 0.50 eV at 300 K. The two states' parabolas cross 3.5 eV up, which is the classical barrier to capture without light. Any error in HSE06's gap passes into these energies.", "At a charge of +1 and −1 at least one starting structure didn't settle, or rearranged the whole cell, and is left out. The 4f electrons of Ho are held in the core, so any band edge, level or trapping that they would bring is left out.", "These further numbers aren't settled. States at a charge of +1 and −1 aren't counted, since the whole cell rearranged. If they are counted, then by r²SCAN+rVV10's own states, at +1, 0 and −1, (+1/−1) lies 0.02 eV below the conduction-band bottom. The formation energy in mid-gap is then 0.97 eV, under the conditions of growth that favour the defect most."]}, "run_times": {"this_property": ["Our DFT code, r²SCAN single point, 2 runs (12 atoms): 11 s (64 k-points) and 20 s (196 k-points) on 4 vCPUs (AMD EPYC).", "Our DFT code, r²SCAN single point with band energies, 5 runs (12 atoms): from 8 s (64 k-points, bands at 4 k-points) to 13 s (64 k-points, bands at 42 k-points) on 4 vCPUs (AMD EPYC), summing to 50 s.", "Our DFT code, HSE06 single point with band energies (12 atoms, 36 k-points, bands at 3 k-points): 40 s on 16 vCPUs (AMD EPYC).", "Our DFT code, r²SCAN DFPT Γ-point phonons, permittivity and Born charges with their ground state (12 atoms, 64 k-points, further k-points of its own for the field's response): 21 s on 16 vCPUs (AMD EPYC).", "pydefect, finite-size charge corrections, 10 runs: 2 to 3 s each on 4 vCPUs (AMD EPYC), summing to 27 s.", "Its runs, timed or not, include those on the perfect crystal, and any on an element, but not those behind its hull of competing phases."]}}